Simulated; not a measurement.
{"formula": "HgAsS2Br", "space_group": "P2_1/m", "property": "electric field gradients and quadrupole couplings", "method": {"name": "r²SCAN+rVV10", "program": "dft", "known_error": "These runs use's own PAW data, which differ from the ground state's."}, "notes": ["The gradients are for atoms at rest. Vzz is the tensor's principal value of largest size. A coupling is the size of eQVzz/h, for the isotope's tabulated quadrupole moment Q (Stone, IAEA, INDC(NDS)-0833, 2021). A site's number counts its element's sites in the structure's order.", "Spin–orbit coupling is left out, which can move the gradients at and beside Hg. In our tests it moved some heavy elements' by next to nothing, and Bi's in Bi₂Se₃ by over half.", "We haven't compared a gradient at Hg with measurement, so the known error doesn't cover it.", "The remaining notes are on the crystal's structure and ground state.", "The gap in r²SCAN+rVV10 is typically 20 to 30% too narrow, by our tests."], "structure": {"cell": {"a": 6.148, "b": 5.171, "c": 8.371, "beta": 99.96}, "sites": [["Hg", "2e", 0.2328, 0.25, 0.4865], ["As", "2e", 0.1453, 0.25, 0.9151], ["S", "2e", 0.8415, 0.25, 0.0262], ["S", "2e", 0.9598, 0.25, 0.657], ["Br", "2e", 0.5137, 0.25, 0.3035]], "relaxed_in": "r²SCAN+rVV10", "starting_structure": "a calculated one from the Alexandria database"}, "values": {"sites": {"Hg": {"Vzz_1e21_V_per_m2": -51.2, "asymmetry": 0.36, "Vzz_axis": "along its bonds to Br and S", "isotope": "201Hg", "quadrupole_coupling_size_MHz": 479, "highest_NQR_line_MHz": 245}, "As": {"Vzz_1e21_V_per_m2": -17.8, "asymmetry": 0.68, "isotope": "75As", "quadrupole_coupling_size_MHz": 134, "highest_NQR_line_MHz": 72.1}, "S1": {"Vzz_1e21_V_per_m2": -17.8, "asymmetry": 0.32, "isotope": "33S", "quadrupole_coupling_size_MHz": 29.9, "highest_NQR_line_MHz": 15.2}, "S2": {"Vzz_1e21_V_per_m2": -14.1, "asymmetry": 0.66, "isotope": "33S", "quadrupole_coupling_size_MHz": 23.6, "highest_NQR_line_MHz": 12.6}, "Br": {"Vzz_1e21_V_per_m2": 39.7, "asymmetry": 0.04, "isotope": "79Br", "quadrupole_coupling_size_MHz": 297, "highest_NQR_line_MHz": 148}}}, "ground_state": {"method": "r²SCAN+rVV10", "program": "dft", "energy_above_hull_meV_per_atom": 54, "magnetic_order": "none"}, "run_times": {"this_property": ["r²SCAN+rVV10 single point with electric field gradients (10 atoms, 150 k-points): 41 s on 4 vCPUs (Intel Xeon)."]}}